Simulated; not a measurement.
{"material": "amorphous SiO₂/largely crystalline HfO₂ with an oxide layer of P, at 10.9×10¹⁴ cations/cm²", "family": "thinner and thicker dipole layers between amorphous silica and largely crystalline hafnia", "design": {"dopant": "P", "codopant": null, "share": 50, "cations": 12}, "added_cations_1e14_per_cm2": {"P": 10.88}, "method": "Learned potentials made this structure. NEP89 quenched the two films, and PET-MAD relaxed them, and then, with every mass set to 25 u, melted the middle of the stack at 5000 K, held it at 3200 K for 4.5 ps, cooled it to 1400 K in 9 ps and then to 100 K, and relaxed it. r²SCAN at 500 eV (PAW, Γ point, dipole correction) then relaxed it for up to 12 steps, towards 0.12 eV/Å. Atoms tagged 0 stayed where the potentials put them, and those tagged 2 moved as one body. The undoped stacks' and crystalline oxides' values were calculated beforehand in the DFT code, with the same PAW files. A threshold shift is the vacuum step of a blank, which is the same stack with a layer of HfO₂, less this stack's. In trials with P alone, at eight cations a cell, no chain of bonds joined the silica to the hafnia in 3 of 16 cells. The shift of such a cell is that of two separate faces with the oxide between them, and not of a bonded gate stack. The blank's layer has as many cations as this one. What HSE06 adds to the blank is taken from a blank with eight. No cell was tested for whether bonds still join the silica to the hafnia.", "check_against_measurements": "At this dose the method failed its check. With La, Al and Y, mean shifts from the blank were 0.37 V off, where predicting no shift gives 0.29, though the three came out in the measured order. From the stack with no layer, which wasn't the check's zero, they were 0.20 V off. The measured values were interpolated or scaled from other doses, and the other elements and quantities are unchecked at this one. No measured shift was compared for P.", "limits": "There is no silicon channel, gate metal or fixed charge, and the layer was put at the interface by hand. The potentials have no explicit long-range electrostatics. PET-MAD's energies favour large dipoles more than r²SCAN's do, so it probably exaggerates differences between layers. The slab's free faces can set its gap. The melt's height is fixed by an assumed volume for each oxide, which the added thickness mostly repeats.", "note": "This is one small glass. Its step scatters from glass to glass by 0.6 to 1.2 V, depending on the layer, so only the mean of many is a prediction. A state's shares are as the DFT code divides it among the atoms, and another division would give other shares.", "zero_of_the_shifts": "The blank only adds HfO₂ to HfO₂, which should shift nothing, yet its vacuum step lies 0.41 ± 0.05 V from that of the stack with no layer, for an unknown cause. So the zero of these shifts is unsure by about that much, and those from the blank were mostly more negative than the measured ones.", "threshold_shift_of_all_cells_V": {"mean": -1.039, "standard_error": 0.156, "cells": 119, "mean_from_the_stack_with_no_layer": -0.634}, "r2SCAN": {"vacuum_step_hafnia_less_silica_eV": 0.948, "slab_gap_eV": 3.193, "highest_filled_state_shares": {"Si": 0.0, "O": 0.96, "Hf": 0.04, "P": 0.0}, "lowest_empty_state_shares": {"Si": 0.24, "O": 0.74, "Hf": 0.0, "P": 0.02}, "threshold_shift_V": -2.296, "largest_force_left_eV_per_angstrom": 0.133, "dopants": {"P": {"effective_coordination_number": 3.85, "oxygen_bond_angstrom": 1.532, "share_of_its_oxygens_on_Si": 0.22, "share_of_its_oxygens_on_Hf": 0.51}}, "Si_O_Si_bridges": 43, "oxygens_on_one_Si": 10, "O_O_bonds": 0}, "structure_from_the_learned_potentials": {"cell_angstrom": [10.5, 10.5, 32.0], "elements": "Si O Si Si Si O O O O Si O O Si O O O O O Si O O Si O O Si Si O Si O Si O O O O Si O O Si O Si O O O Si Si O Si Si Si O Si O O O Si O O O O O O O O Si O O O O O Si O O O Hf Hf Hf Hf Hf Hf O Hf O Hf O O O O O Hf Hf O O O O Hf O O O Hf O O O O O Hf O O O O Hf Hf Hf Hf O O O O O O O O Hf O Hf O O O Hf O O O O Hf O O O O Hf O Hf O O Hf O O O O O O O O P O P O P O O O O O P O P P O P P O P O O O O O O P O P O O P O O O O", "tags": "111101100011101111100011001001100010010001111001001111000110010000110111121221211111212122211222211112121211212212112211112112211122112222221222111111111111111111111111111111111111111111", "positions_angstrom": [[9.486, 8.953, 11.668], [10.059, 10.386, 11.231], [5.676, 8.914, 11.027], [2.59, 7.814, 9.229], [8.864, 7.868, 6.234], [10.147, 2.431, 11.74], [1.971, 7.215, 10.623], [5.533, 2.681, 6.572], [7.373, 4.471, 5.932], [2.384, 2.802, 8.787], [9.702, 8.565, 22.287], [9.246, 4.164, 10.164], [4.963, 5.864, 11.477], [10.433, 10.126, 8.463], [5.01, 10.237, 10.385], [8.8, 1.399, 9.608], [9.253, 7.987, 10.386], [3.217, 1.587, 9.54], [8.026, 7.591, 9.336], [9.747, 3.645, 5.283], [7.304, 3.575, 8.376], [9.928, 2.061, 5.663], [4.917, 7.489, 11.345], [4.337, 10.173, 14.652], [4.35, 5.27, 8.692], [6.373, 3.944, 7.082], [3.059, 9.365, 9.234], [0.784, 9.171, 7.45], [3.167, 4.187, 8.572], [2.013, 5.991, 11.669], [0.893, 4.87, 11.503], [6.188, 0.344, 5.553], [8.029, 0.079, 7.398], [1.421, 7.861, 8.136], [0.116, 3.653, 10.787], [2.064, 2.247, 7.324], [4.922, 0.519, 7.906], [6.905, 2.14, 15.042], [10.311, 8.581, 6.313], [8.949, 4.845, 6.064], [3.718, 6.763, 8.771], [1.754, 6.61, 13.153], [10.102, 10.194, 14.554], [8.436, 4.637, 8.891], [4.017, 0.201, 9.218], [1.906, 10.106, 6.767], [2.13, 1.106, 6.191], [9.197, 1.248, 11.165], [5.07, 1.144, 6.405], [5.334, 5.141, 7.423], [7.229, 10.41, 12.942], [5.955, 9.547, 12.48], [6.77, 0.792, 14.219], [7.748, 6.01, 9.423], [7.746, 10.481, 5.793], [3.649, 1.097, 5.607], [9.071, 6.394, 5.559], [5.243, 5.123, 10.066], [6.747, 3.406, 14.005], [9.815, 1.931, 7.292], [0.899, 1.515, 5.192], [8.3, 9.177, 12.738], [9.45, 4.824, 7.621], [9.256, 0.728, 8.231], [8.181, 7.773, 7.719], [7.981, 8.925, 5.353], [3.471, 5.348, 11.84], [7.812, 1.089, 11.973], [8.751, 1.072, 5.075], [4.684, 10.326, 18.322], [6.827, 8.486, 9.957], [1.065, 3.07, 9.633], [1.975, 9.168, 22.739], [7.062, 9.132, 26.495], [6.563, 9.089, 20.599], [8.812, 6.548, 25.396], [5.309, 1.296, 25.394], [3.704, 5.179, 22.79], [5.31, 6.546, 25.398], [1.167, 4.824, 17.966], [8.705, 2.456, 21.94], [5.527, 0.072, 19.614], [9.596, 10.11, 19.383], [9.47, 4.297, 19.115], [1.808, 10.427, 26.865], [9.086, 1.01, 23.194], [0.065, 5.139, 24.917], [3.192, 3.511, 21.592], [0.061, 9.135, 26.496], [1.81, 6.546, 25.401], [0.057, 10.389, 24.912], [1.693, 1.262, 23.147], [1.021, 2.739, 19.308], [3.558, 10.384, 24.91], [0.061, 3.882, 26.498], [7.062, 2.409, 25.106], [1.808, 2.733, 26.922], [8.555, 3.708, 23.385], [7.068, 5.24, 22.8], [3.901, 5.694, 18.951], [8.765, 6.267, 23.352], [8.812, 7.984, 26.923], [8.11, 4.547, 21.158], [5.31, 10.425, 26.867], [7.287, 4.053, 19.416], [0.062, 7.665, 25.106], [5.076, 1.217, 23.184], [0.259, 0.536, 20.861], [8.808, 10.425, 26.871], [3.69, 10.145, 22.739], [8.812, 1.297, 25.396], [3.561, 9.132, 26.494], [0.254, 10.162, 22.835], [1.81, 7.986, 26.925], [3.419, 0.948, 21.125], [6.896, 2.444, 20.802], [7.062, 10.382, 24.91], [3.56, 7.658, 25.109], [5.364, 6.33, 23.303], [1.768, 5.723, 23.193], [9.447, 0.694, 17.616], [5.01, 2.317, 21.59], [0.06, 2.417, 25.103], [1.708, 2.099, 21.258], [0.854, 9.488, 18.182], [7.061, 7.659, 25.107], [8.807, 5.175, 26.868], [2.953, 5.461, 17.291], [5.247, 9.178, 22.039], [7.846, 7.425, 21.093], [5.31, 2.733, 26.92], [3.557, 5.132, 24.914], [10.34, 5.053, 22.838], [5.437, 3.878, 22.762], [7.058, 5.133, 24.912], [3.56, 2.41, 25.107], [5.308, 5.174, 26.87], [3.559, 3.881, 26.498], [8.812, 2.733, 26.924], [1.808, 1.298, 25.392], [10.203, 3.002, 17.144], [5.311, 7.984, 26.921], [7.061, 3.881, 26.496], [1.81, 5.176, 26.877], [0.182, 8.441, 12.678], [0.734, 7.876, 14.985], [9.862, 8.203, 19.828], [3.228, 7.825, 14.773], [5.514, 9.472, 17.202], [2.021, 5.691, 15.42], [7.886, 2.517, 18.139], [6.289, 6.037, 16.506], [4.788, 6.032, 16.404], [7.082, 4.907, 13.675], [2.309, 7.482, 17.479], [8.946, 2.039, 17.189], [8.39, 2.152, 15.74], [8.414, 5.169, 13.161], [5.398, 3.12, 18.664], [5.375, 7.632, 19.599], [4.154, 1.219, 17.615], [2.141, 8.962, 17.699], [2.414, 9.685, 16.264], [0.467, 9.173, 14.016], [4.74, 6.335, 20.068], [8.126, 10.382, 20.642], [7.029, 9.012, 17.076], [1.932, 6.918, 14.608], [7.641, 9.027, 18.477], [3.124, 9.444, 14.886], [7.755, 9.669, 16.003], [6.915, 5.181, 17.568], [5.85, 5.31, 20.407], [3.771, 6.494, 21.228], [6.835, 7.47, 16.645], [5.781, 2.415, 16.2], [0.227, 3.753, 18.498], [6.831, 5.649, 15.064], [9.392, 7.576, 21.154], [10.231, 6.311, 21.255], [0.106, 3.286, 21.816], [4.769, 2.63, 17.39], [3.294, 9.501, 18.581], [5.913, 5.378, 12.726], [3.647, 3.538, 16.914], [1.978, 9.706, 13.816]]}, "structure_after_r2SCAN": {"cell_angstrom": [10.5, 10.5, 32.0], "elements": "Si O Si Si Si O O O O Si O O Si O O O O O Si O O Si O O Si Si O Si O Si O O O O Si O O Si O Si O O O Si Si O Si Si Si O Si O O O Si O O O O O O O O Si O O O O O Si O O O Hf Hf Hf Hf Hf Hf O Hf O Hf O O O O O Hf Hf O O O O Hf O O O Hf O O O O O Hf O O O O Hf Hf Hf Hf O O O O O O O O Hf O Hf O O O Hf O O O O Hf O O O O Hf O Hf O O Hf O O O O O O O O P O P O P O O O O O P O P P O P P O P O O O O O O P O P O O P O O O O", "tags": "111101100011101111100011001001100010010001111001001111000110010000110111121221211111212122211222211112121211212212112211112112211122112222221222111111111111111111111111111111111111111111", "positions_angstrom": [[9.548, 8.894, 11.678], [10.112, 10.339, 11.26], [5.706, 8.854, 11.045], [2.589, 7.811, 9.232], [8.864, 7.868, 6.234], [10.171, 2.394, 11.742], [1.987, 7.197, 10.62], [5.533, 2.681, 6.572], [7.373, 4.471, 5.932], [2.384, 2.802, 8.787], [9.807, 8.208, 22.3], [9.26, 4.118, 10.149], [5.009, 5.768, 11.49], [10.433, 10.126, 8.463], [5.014, 10.157, 10.372], [8.814, 1.349, 9.634], [9.31, 7.965, 10.359], [3.23, 1.582, 9.532], [8.06, 7.577, 9.342], [9.747, 3.645, 5.283], [7.304, 3.575, 8.376], [9.928, 2.061, 5.663], [4.998, 7.402, 11.381], [4.347, 10.104, 14.652], [4.35, 5.27, 8.692], [6.373, 3.944, 7.082], [3.04, 9.368, 9.222], [0.784, 9.171, 7.45], [3.167, 4.187, 8.572], [2.046, 5.955, 11.654], [0.896, 4.86, 11.5], [6.188, 0.344, 5.553], [8.029, 0.079, 7.398], [1.421, 7.861, 8.136], [0.122, 3.629, 10.805], [2.064, 2.247, 7.324], [4.922, 0.519, 7.906], [6.97, 1.975, 15.157], [10.311, 8.581, 6.313], [8.949, 4.845, 6.064], [3.718, 6.763, 8.771], [1.883, 6.594, 13.127], [10.085, 9.989, 14.619], [8.446, 4.622, 8.898], [4.026, 0.186, 9.229], [1.906, 10.106, 6.767], [2.13, 1.106, 6.191], [9.23, 1.192, 11.195], [5.07, 1.144, 6.405], [5.334, 5.141, 7.423], [7.283, 10.308, 12.984], [5.98, 9.514, 12.481], [6.887, 0.635, 14.301], [7.777, 5.999, 9.426], [7.746, 10.481, 5.793], [3.649, 1.097, 5.607], [9.071, 6.394, 5.559], [5.276, 5.091, 10.037], [6.718, 3.294, 14.19], [9.815, 1.931, 7.292], [0.899, 1.515, 5.192], [8.325, 9.071, 12.7], [9.45, 4.824, 7.621], [9.256, 0.728, 8.231], [8.181, 7.773, 7.719], [7.981, 8.925, 5.353], [3.488, 5.27, 11.757], [7.86, 1.005, 12.016], [8.751, 1.072, 5.075], [4.818, 9.982, 18.376], [6.86, 8.461, 9.963], [1.072, 3.056, 9.64], [2.071, 8.801, 22.73], [7.176, 8.748, 26.513], [6.666, 8.762, 20.726], [8.926, 6.164, 25.414], [5.423, 0.913, 25.411], [3.822, 4.811, 22.799], [5.424, 6.162, 25.415], [1.301, 4.531, 17.902], [8.83, 2.082, 21.983], [5.668, -0.28, 19.664], [9.667, 9.769, 19.364], [9.571, 4.099, 19.016], [1.923, 10.043, 26.882], [9.201, 0.633, 23.217], [0.179, 4.756, 24.934], [3.289, 3.139, 21.613], [0.175, 8.751, 26.514], [1.924, 6.163, 25.418], [0.171, 10.005, 24.929], [1.826, 0.877, 23.145], [1.103, 2.511, 19.344], [3.672, 10.0, 24.927], [0.175, 3.499, 26.515], [7.176, 2.026, 25.123], [1.922, 2.349, 26.939], [8.663, 3.342, 23.403], [7.196, 4.877, 22.847], [4.094, 5.511, 18.801], [8.89, 5.908, 23.358], [8.926, 7.6, 26.941], [8.251, 4.194, 21.167], [5.424, 10.041, 26.884], [7.43, 3.69, 19.465], [0.176, 7.281, 25.123], [5.163, 0.895, 23.183], [0.351, 0.201, 20.849], [8.922, 10.042, 26.888], [3.747, 9.82, 22.772], [8.926, 0.913, 25.413], [3.675, 8.749, 26.512], [0.356, 9.802, 22.853], [1.924, 7.603, 26.942], [3.516, 0.584, 21.108], [7.026, 2.097, 20.826], [7.176, 9.999, 24.928], [3.674, 7.275, 25.126], [5.478, 5.962, 23.301], [1.886, 5.366, 23.192], [9.583, 0.318, 17.494], [5.109, 1.95, 21.574], [0.174, 2.033, 25.12], [1.811, 1.743, 21.267], [0.986, 9.158, 18.249], [7.176, 7.276, 25.124], [8.922, 4.791, 26.885], [3.08, 5.162, 17.222], [5.349, 8.855, 22.128], [7.946, 7.082, 21.11], [5.425, 2.349, 26.938], [3.671, 4.748, 24.932], [10.469, 4.707, 22.851], [5.558, 3.554, 22.673], [7.172, 4.75, 24.93], [3.674, 2.026, 25.124], [5.422, 4.79, 26.888], [3.673, 3.497, 26.515], [8.926, 2.35, 26.941], [1.922, 0.915, 25.41], [10.349, 2.668, 17.164], [5.425, 7.6, 26.938], [7.175, 3.497, 26.513], [1.924, 4.792, 26.894], [0.216, 8.341, 12.692], [0.801, 7.696, 14.992], [9.938, 7.876, 19.834], [3.313, 7.72, 14.789], [5.64, 9.2, 17.194], [2.15, 5.51, 15.329], [8.098, 2.092, 18.279], [6.372, 5.643, 16.447], [4.884, 5.578, 16.177], [7.113, 4.73, 13.675], [2.415, 7.21, 17.367], [9.096, 1.706, 17.224], [8.465, 1.965, 15.814], [8.401, 4.833, 13.008], [5.488, 2.748, 18.767], [5.484, 7.388, 19.671], [4.224, 0.873, 17.711], [2.266, 8.663, 17.728], [2.498, 9.503, 16.334], [0.496, 9.015, 14.074], [4.892, 6.036, 20.014], [8.245, 10.035, 20.664], [7.102, 8.583, 17.056], [2.043, 6.79, 14.61], [7.818, 8.793, 18.378], [3.169, 9.335, 14.94], [7.728, 8.931, 15.786], [6.976, 4.577, 17.307], [6.028, 5.028, 20.243], [3.905, 6.043, 21.159], [6.757, 6.996, 17.064], [5.848, 2.059, 16.313], [0.34, 3.497, 18.482], [7.034, 5.65, 14.972], [9.494, 7.228, 21.164], [10.336, 5.966, 21.249], [0.231, 2.924, 21.87], [4.837, 2.285, 17.497], [3.443, 9.118, 18.614], [5.904, 5.192, 12.739], [3.727, 3.201, 17.011], [1.985, 9.589, 13.896]]}, "run_times": ["melt and quench of 2 cells with the learned potential PET-MAD, 64 runs (186 atoms): 3,452 to 8,199 s each on 4 vCPUs (AMD EPYC, Intel Xeon).", "r²SCAN relaxation, 126 runs (186 atoms): 158 to 898 s each on 16 vCPUs (AMD EPYC, Intel Xeon).", "HSE06 single point, 4 runs (186 atoms): 742 to 1,096 s each on 16 vCPUs (AMD EPYC)."]}